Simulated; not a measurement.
{"formula": "Ag2MoI4O14", "space_group": "C2/c", "property": "relaxed structure and ground state", "method": {"name": "BLYP", "program": "dft", "in_general": "The crystal is relaxed with density functional theory in a plane-wave PAW code, using BLYP, a GGA functional, with spin. DFT starts from a learned potential's guess (PET-MAD or PET-OMat) where that lies near the starting structure, and from the starting structure too where the guess goes far. A few collinear magnetic orders are tried wherever a moment survives, and the relaxation keeps the starting symmetry unless such an order lowers it. All this is at 0 K, for perfectly ordered crystals, without zero-point energy, spin–orbit coupling, a Hubbard U or long-range dispersion forces."}, "values": {"volume_Å3_per_atom": 17.27, "density_g_per_cm3": 4.78, "formation_energy_eV_per_atom": -0.541, "band_gap_eV": 1.82, "least_direct_gap_eV": 1.85, "magnetic_order": "none"}, "structure": {"cell": {"a": 13.204, "b": 6.067, "c": 18.267, "beta": 97.51}, "sites": [["Ag", "8f", 0.1587, 0.0273, 0.4529], ["Mo", "4e", 0, 0.9328, 0.25], ["I", "8f", 0.0463, 0.376, 0.5862], ["I", "8f", 0.2032, 0.4739, 0.8276], ["O", "8f", 0.0087, 0.1391, 0.8571], ["O", "8f", 0.0386, 0.2851, 0.9966], ["O", "8f", 0.1043, 0.1079, 0.2561], ["O", "8f", 0.1131, 0.3549, 0.7494], ["O", "8f", 0.1127, 0.4106, 0.3869], ["O", "8f", 0.1644, 0.2333, 0.5672], ["O", "8f", 0.2503, 0.273, 0.1207]], "relaxed_in": "BLYP", "starting_structure": "a measured one from the Crystallography Open Database", "before_relaxation": {"space_group": "C2/c", "cell": {"a": 12.629, "b": 5.703, "c": 17.521, "beta": 99.78}, "sites": [["Ag", "8f", 0.1768, 0.0036, 0.461], ["Mo", "4e", 0, 0.9341, 0.25], ["I", "8f", 0.0413, 0.3962, 0.5886], ["I", "8f", 0.213, 0.4908, 0.8254], ["O", "8f", 0.0134, 0.1367, 0.8604], ["O", "8f", 0.0485, 0.3008, 0.9992], ["O", "8f", 0.1087, 0.1181, 0.2569], ["O", "8f", 0.1119, 0.3606, 0.7482], ["O", "8f", 0.127, 0.4086, 0.3911], ["O", "8f", 0.1612, 0.2468, 0.571], ["O", "8f", 0.2321, 0.2707, 0.1258]]}}, "measured": ["Measured at an unlisted temperature: a = 12.629 Å, b = 5.703 Å, c = 17.521 Å and β = 99.78° (Sun et al., Dalton Transactions, 2009; COD 7024506). The relaxed volume is 16.7% larger. In the measured cell, the relaxed fractional coordinates put every atom within 0.29 Å of its measured place. One I atom's 3 nearest O in the measured crystal lie at a mean of 1.82 Å, and in the relaxed one the same atoms lie at a mean of 1.86 Å. Either the calculation or the measurement may be at fault, since published coordinates are often much less sure than the cell."], "notes_on_the_results": {"notes": ["Relaxed Ag₂MoO₂(IO₃)₄: space group C2/c, 42 atoms in the primitive cell, 17.27 Å³ per atom, 4.78 g/cm³", "Neighbours: Ag has 6 O at 2.43 to 2.81 Å [distorted AgO₆ trigonal prism; 1 more O at 3.27 Å]. Mo has 6 O (2 at 1.73, 2 at 1.99 and 2 at 2.30 Å, the nearest two 104° apart) [MoO₆ octahedron, uneven bonds, angles 77 to 104°]. I1 has 3 O (1 at 1.85, 1 at 1.86 and 1 at 1.97 Å) [IO₃ trigonal pyramid]. I2 has 3 O (1 at 1.83, 1 at 1.85 and 1 at 1.88 Å) [IO₃ trigonal pyramid]. O1 has 1 I at 1.97 Å, 1 Mo at 1.99 Å (I–O–Mo 134°) and 1 Ag at 2.66 Å. O2, O5 and O7 have 1 I at 1.83 to 1.85 Å and 1 Ag at 2.46 to 2.66 Å (I–O–Ag 107 to 130°). O3 has 1 Mo at 1.73 Å. O4 has 1 I at 1.88 Å and 1 Mo at 2.30 Å (I–O–Mo 129°). O6 has 1 I at 1.86 Å and 2 Ag at 2.43 and 2.81 Å. The shortest Ag–Ag distance is 3.87 Å.", "The strongest bonds, judged by their lengths, form layers, and the shortest contact between those is Ag–O at 2.81 Å.", "Formation energy: −0.541 eV per atom, from fcc Ag (space group Fm-3m), bcc Mo (space group Im-3m), solid I₂ (space group Cmce) and O₂ molecules.", "Magnetism: no moments survive from a start with parallel spins.", "Band gap (BLYP): 1.82 eV, indirect, from the zone-boundary point k = (1, 0, 0) to the zone-boundary point k = (0.5, 0.5, 0). The least direct gap is 1.85 eV, at the zone-boundary point k = (1, 0, 0). Here k is in the reciprocal axes of the conventional cell."]}, "run_times": {"this_calculation": ["The learned potential PET-MAD, first guess at the structure, which DFT may not use (42 atoms): 20 s on 4 vCPUs (AMD EPYC).", "BLYP single point (42 atoms, 15 k-points, spin-polarised): 94 s on 4 vCPUs (Intel Xeon).", "BLYP relaxation, 3 runs (42 atoms): from 9 s (15 k-points, 2 steps) to 32 s (54 k-points, 2 steps) on 16 vCPUs, summing to 67 s.", "BLYP single point with band energies, 2 runs (42 atoms, 15 k-points): 11 s (bands at 21 k-points) and 17 s (bands at 39 k-points) on 16 vCPUs (AMD EPYC).", "Together these used 33 vCPU-minutes."]}}